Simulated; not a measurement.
{"formula": "La2W2O9", "space_group": "P-1", "property": "Seebeck coefficient against doping and temperature", "of": {"carriers": "holes"}, "method": {"name": "Boltzmann equation at a constant relaxation time, on r²SCAN's bands with spin–orbit coupling", "program": "The DFT code and BoltzTraP2 26.3.1"}, "notes": ["BoltzTraP2 interpolated the bands from 109 k-points that symmetry leaves distinct, and misses further points near the edges by about 1 meV.", "Each mass is that of one parabolic band with as many holes and the same conductivity or Seebeck coefficient.", "While one sign of carrier conducts, the coefficient depends on how the relaxation time changes with energy, and not on its length. The second set of values has scattering in proportion to the density of states, which in doped crystals missed measurements by more, nearly always falling short, and sometimes had the wrong sign.", "The highest power factor is sought among the dopings of 10¹⁷ to 10²¹ per cm³ that give the coefficient the carriers' own sign, and leave the Fermi level within 0.5 eV of the gap.", "Doping only moves the Fermi level in the static crystal's bands, which is crude at 10²¹ per cm³. Phonon drag and polarons are left out, and whether the crystal can be so doped or so heated isn't calculated.", "The remaining notes are on the crystal's structure and ground state.", "In a wide-gap oxide of Ti, V, Nb, Ta, Mo or W, the gap in r²SCAN is typically 0 to 15% below the measured edge of absorption, by our tests."], "caution": "Some of these results are doubtful; see the notes after them.", "values": {"net_doping_per_cm3": [1e+18, 1e+19, 1e+20, 1e+21], "seebeck_coefficient_microvolt_per_K": {"300 K": [662, 463, 267, 81], "600 K": [722, 524, 326, 129], "900 K": [762, 564, 365, 169]}, "seebeck_coefficient_with_scattering_by_density_of_states_microvolt_per_K": {"300 K": [611, 414, 221, 52], "600 K": [686, 488, 290, 94], "900 K": [727, 529, 330, 132]}, "seebeck_coefficient_by_axis_microvolt_per_K": {"best conducting": {"300 K": [658, 460, 264, 76], "600 K": [717, 519, 320, 123], "900 K": [754, 556, 358, 160]}, "second": {"300 K": [677, 479, 282, 92], "600 K": [731, 533, 334, 134], "900 K": [768, 570, 372, 174]}, "third": {"300 K": [617, 419, 224, 87], "600 K": [742, 544, 349, 185], "900 K": [820, 622, 425, 241]}}, "conductivity_over_relaxation_time_1e18_per_ohm_m_s": {"300 K": [0.0076, 0.076, 0.74, 5.8], "600 K": [0.0049, 0.049, 0.48, 3.9], "900 K": [0.0032, 0.032, 0.32, 2.7]}, "conductivity_over_relaxation_time_by_axis_1e18_per_ohm_m_s": {"best conducting": {"300 K": [0.015, 0.15, 1.5, 11], "600 K": [0.0096, 0.096, 0.94, 7.4], "900 K": [0.0062, 0.062, 0.6, 5.0]}, "second": {"300 K": [0.0063, 0.063, 0.62, 5.5], "600 K": [0.0045, 0.045, 0.44, 3.7], "900 K": [0.0031, 0.031, 0.3, 2.6]}, "third": {"300 K": [0.0011, 0.011, 0.096, 0.49], "600 K": [0.0006, 0.006, 0.058, 0.48], "900 K": [0.00048, 0.0048, 0.047, 0.44]}}, "fermi_level_below_the_valence_band_top_eV": {"300 K": [-0.14, -0.08, -0.02, 0.07], "600 K": [-0.34, -0.22, -0.1, 0.04], "900 K": [-0.56, -0.39, -0.21, -0.01]}, "conductivity_mass_in_electron_masses": {"300 K": [3.7, 3.7, 3.8, 4.9], "600 K": [5.7, 5.7, 5.9, 7.3], "900 K": [8.7, 8.7, 8.9, 11]}, "seebeck_mass_in_electron_masses": {"300 K": [3.7, 3.7, 3.6, 2.8], "600 K": [2.9, 2.9, 2.9, 2.5], "900 K": [2.7, 2.7, 2.6, 2.4]}, "highest_power_factor_over_relaxation_time_1e10_W_per_m_K2_s": {"300 K": 6.5, "600 K": 7.7, "900 K": 7.8}, "doping_at_that_power_factor_per_cm3": {"300 K": 3e+20, "600 K": 5e+20, "900 K": 7e+20}, "seebeck_coefficient_at_that_power_factor_microvolt_per_K": {"300 K": 176, "600 K": 191, "900 K": 195}, "gap_of_these_bands_eV": 3.45}, "structure": {"cell": {"a": 7.048, "b": 7.292, "c": 7.304, "alpha": 70.42, "beta": 83.41, "gamma": 84.98}, "sites": [["La", "2i", 0.124, 0.4123, 0.2708], ["La", "2i", 0.3427, 0.8486, 0.742], ["W", "2i", 0.2219, 0.9385, 0.2711], ["W", "2i", 0.3435, 0.3543, 0.7971], ["O", "2i", 0.0091, 0.0955, 0.2288], ["O", "2i", 0.1581, 0.7459, 0.4909], ["O", "2i", 0.1545, 0.354, 0.65], ["O", "2i", 0.1818, 0.5282, 0.9038], ["O", "2i", 0.2275, 0.8181, 0.0887], ["O", "2i", 0.3127, 0.0899, 0.4166], ["O", "2i", 0.3564, 0.1973, 0.0544], ["O", "2i", 0.4786, 0.4649, 0.292], ["O", "2i", 0.4873, 0.1542, 0.7233]], "relaxed_in": "r²SCAN", "starting_structure": "a measured one from the Crystallography Open Database"}, "ground_state": {"method": "r²SCAN", "program": "dft", "energy_above_hull_meV_per_atom": 0, "magnetic_order": "none"}, "notes_on_the_results": {"notes": ["The bands have a gap of 3.45 eV, against a gap of 3.47 eV without spin–orbit coupling. r²SCAN puts empty f bands too low and filled ones too high, so these results would be unreliable if the narrow f bands of La lay near a band edge, which this calculation doesn't tell.", "Within 0.3 eV of their top, the valence bands have maxima at the zone-boundary point k = (0, 0.5, 0) (one valley), at the zone-boundary point k = (0, 0.5, 0) (one valley, 0.20 eV lower), at a point near k = (0.23, 0.12, −0.42) (2 valleys, 0.22 eV lower) and at the zone-boundary point k = (0.5, 0.5, 0) (one valley, 0.30 eV lower). Here k is in the reciprocal axes of the conventional cell. Valleys with a barrier of under 15 meV between them count as one.", "The values without an axis are for grains of all orientations side by side. In so low a symmetry the axes are the conductivity's principal ones, which are found anew at each doping and temperature. It can conduct under 5% as well along the third as it does at best, so the coefficient there is of little use."], "on_the_method": {"known_error": "In our only tests with gaps over 1 eV in r²SCAN, on three oxides and TiCoSb, whose gaps reach 2.2 eV, it fell short of all 14 measured coefficients, typically by a third."}}, "run_times": {"this_property": ["r²SCAN+SOC single point with band energies, 2 runs (26 atoms, 36 k-points): 60 s (bands at 61 k-points) and 66 s (bands at 76 k-points) on 16 vCPUs (AMD EPYC).", "BoltzTraP2, band interpolation and Boltzmann transport (26 atoms, 23 bands, 109 irreducible k-points): 6 s on 4 vCPUs (AMD EPYC).", "BoltzTraP2, band interpolation and search for valleys (26 atoms, 23 bands, 109 irreducible k-points): 2 s on 4 vCPUs (AMD EPYC).", "Together these used 34 vCPU-minutes."]}}